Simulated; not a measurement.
{"formula": "Rb2HgZrCl6", "space_group": "R-3", "property": "spin–orbit splittings at the band edges", "method": {"name": "r²SCAN with spin–orbit coupling", "program": "dft", "known_error": "In our tests on 11 semiconductors with no atom heavier than tellurium, r²SCAN's split-off energies were typically 5% under the measured ones (in Carrier and Wei, arXiv:cond-mat/0403409), while its gaps are usually too narrow, and its spin splittings have had only one test against measurement (Sakano et al., arXiv:1205.3005)."}, "notes": ["The bands, and so the gap, were made self-consistent with spin–orbit coupling, with no atom moved.", "The crystal has an inversion, which with time reversal keeps every level twofold, so no band's spins are split.", "Coordinates of k are in the reciprocal axes of the conventional cell.", "The remaining notes are on the crystal's structure and ground state.", "The gap of a halide in r²SCAN+rVV10 is typically 25 to 35% too narrow, by our tests."], "caution": "The crystal's structure or ground state is in some doubt; see the notes after the results.", "structure": {"cell": {"a": 8.32, "c": 16.011}, "sites": [["Rb", "6c", 0, 0, 0.2348], ["Hg", "3a", 0, 0, 0], ["Zr", "3b", 0, 0, 0.5], ["Cl", "18f", 0.0192, 0.2525, 0.5887]], "relaxed_in": "r²SCAN+rVV10", "starting_structure": "a calculated one from the Alexandria database"}, "values": {"r²SCAN_gap_without_the_coupling_eV": 2.53, "r²SCAN_gap_with_the_coupling_eV": 2.52, "valence_top_at": "zone-boundary point k = (0.5, 0, 0.5)", "conduction_bottom_at": "zone-boundary point k = (0, 0, 1.5)", "valence_spin_splitting_meV": 0, "valence_spin_splitting_coefficient_α_eV_Å": 0, "conduction_spin_splitting_meV": 0, "conduction_spin_splitting_coefficient_α_eV_Å": 0}, "ground_state": {"method": "r²SCAN+rVV10", "program": "dft", "energy_above_hull_meV_per_atom": 103, "magnetic_order": "none"}, "notes_on_the_results": {"notes": ["Without the coupling, the conduction edge at the zone-boundary point k = (0, 0, 1.5) has three levels within 252 meV. With it, the second pair of levels there lies 247 meV higher than the first, and the third 271 meV higher. The closest fit to one threefold level has a split-off energy of 40 meV. That doesn't count as a value, since unrelated levels can fit so small an energy by chance.", "Without the coupling, the valence edge isn't a threefold level that lies clear of the other bands, so it gets no split-off energy.", "The remaining notes are on the crystal's structure and ground state.", "The crystal's relaxation moved far from the starting structure.", "The crystal's relaxation began in space group R3 with 10 atoms in the primitive cell, and ended within 0.03 Å of the higher symmetry of space group R-3."]}, "run_times": {"this_property": ["r²SCAN single point, 2 runs (10 atoms): 12 s (50 k-points) and 18 s (162 k-points) on 4 vCPUs (Intel Xeon).", "r²SCAN single point with band energies, 3 runs (10 atoms, 50 k-points): from 12 s (bands at 15 k-points) to 19 s (bands at 46 k-points) on 4 vCPUs (Intel Xeon), summing to 48 s.", "r²SCAN+SOC single point with band energies (10 atoms, 50 k-points, with a search for the band edges over many further k-points): 8 s on 16 vCPUs (Intel Xeon).", "Together these used 7.3 vCPU-minutes."]}}